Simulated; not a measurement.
{"formula": "SnHPO3", "space_group": "Cc", "property": "infrared spectrum", "method": {"name": "r²SCAN+rVV10, from the harmonic vibrations at Γ and the Born charges, with the response to a field in r²SCAN", "program": "dft", "known_error": "In our tests of r²SCAN on 200 measured infrared and Raman lines of 41 crystals, half of the frequencies were within 1.6% and nine in ten within 7%, soft ones worst, but no intensity was compared with a measurement."}, "notes": ["By symmetry, the optical modes are 16A′ + 17A″, seen in both Raman and infrared spectra.", "Only a few kinds of bond are examined in naming a mode's motion, so it may also stretch others.", "The lines are at their harmonic, transverse frequencies. Stability away from Γ wasn't calculated. Intensities are areas, averaged over directions and for a mole of the formula as it's written. A relative one has the largest as 100. Brackets give the direction of the field that is absorbed. Only the main shares of the kinetic energy are given.", "The values leave out spin–orbit coupling.", "The remaining notes are on the crystal's structure and ground state.", "The gap in r²SCAN+rVV10 is typically 20 to 30% too narrow, by our tests."], "values": {"infrared_active_lines": 33, "strongest_line_cm-1": 1019, "its_intensity_km_per_mol": 715, "total_intensity_km_per_mol": 4528, "highest_polar_longitudinal_frequency_cm-1": 2455, "lines": [{"frequency_cm-1": 76, "symmetry": "A′ (⊥ b)", "relative_intensity": 4, "raman_active": true, "kinetic_energy": "Sn 72%, O 23%"}, {"frequency_cm-1": 81, "symmetry": "A″ (∥ b)", "relative_intensity": 2, "raman_active": true, "kinetic_energy": "Sn 78%"}, {"frequency_cm-1": 100, "symmetry": "A″ (∥ b)", "relative_intensity": 0, "raman_active": true, "kinetic_energy": "Sn 83%"}, {"frequency_cm-1": 136, "symmetry": "A′ (⊥ b)", "relative_intensity": 7, "raman_active": true, "kinetic_energy": "O 77%", "motion": "turns HPO₃ groups"}, {"frequency_cm-1": 147, "symmetry": "A′ (⊥ b)", "relative_intensity": 7, "raman_active": true, "kinetic_energy": "O 60%, P 22%, Sn 17%"}, {"frequency_cm-1": 151, "symmetry": "A″ (∥ b)", "relative_intensity": 11, "raman_active": true, "kinetic_energy": "O 53%, Sn 31%, P 15%"}, {"frequency_cm-1": 164, "symmetry": "A″ (∥ b)", "relative_intensity": 0, "raman_active": true, "kinetic_energy": "O 85%", "motion": "turns HPO₃ groups"}, {"frequency_cm-1": 181, "symmetry": "A′ (⊥ b)", "relative_intensity": 11, "raman_active": true, "kinetic_energy": "O 70%, Sn 19%"}, {"frequency_cm-1": 190, "symmetry": "A″ (∥ b)", "relative_intensity": 0, "raman_active": true, "kinetic_energy": "O 73%, P 21%"}, {"frequency_cm-1": 242, "symmetry": "A′ (⊥ b)", "relative_intensity": 15, "raman_active": true, "kinetic_energy": "O 53%, Sn 32%"}, {"frequency_cm-1": 243, "symmetry": "A″ (∥ b)", "relative_intensity": 1, "raman_active": true, "kinetic_energy": "O 76%"}, {"frequency_cm-1": 258, "symmetry": "A″ (∥ b)", "relative_intensity": 9, "raman_active": true, "kinetic_energy": "O 57%, P 31%"}, {"frequency_cm-1": 291, "symmetry": "A′ (⊥ b)", "relative_intensity": 11, "raman_active": true, "kinetic_energy": "O 57%, P 27%"}, {"frequency_cm-1": 307, "symmetry": "A′ (⊥ b)", "relative_intensity": 6, "raman_active": true, "kinetic_energy": "O 78%", "motion": "turns HPO₃ groups"}, {"frequency_cm-1": 344, "symmetry": "A″ (∥ b)", "relative_intensity": 1, "raman_active": true, "kinetic_energy": "O 66%", "motion": "turns HPO₃ groups"}, {"frequency_cm-1": 452, "symmetry": "A′ (⊥ b)", "relative_intensity": 7, "raman_active": true, "kinetic_energy": "O 80%, P 17%", "motion": "bends HPO₃ groups"}, {"frequency_cm-1": 457, "symmetry": "A″ (∥ b)", "relative_intensity": 0, "raman_active": true, "kinetic_energy": "O 77%, P 20%", "motion": "bends HPO₃ groups"}, {"frequency_cm-1": 490, "symmetry": "A′ (⊥ b)", "relative_intensity": 20, "raman_active": true, "kinetic_energy": "O 83%", "motion": "bends HPO₃ groups"}, {"frequency_cm-1": 498, "symmetry": "A″ (∥ b)", "relative_intensity": 5, "raman_active": true, "kinetic_energy": "O 90%", "motion": "bends HPO₃ groups"}, {"frequency_cm-1": 542, "symmetry": "A″ (∥ b)", "relative_intensity": 23, "raman_active": true, "kinetic_energy": "O 58%, P 40%", "motion": "bends HPO₃ groups"}, {"frequency_cm-1": 549, "symmetry": "A′ (⊥ b)", "relative_intensity": 11, "raman_active": true, "kinetic_energy": "O 58%, P 39%", "motion": "bends HPO₃ groups"}, {"frequency_cm-1": 976, "symmetry": "A″ (∥ b)", "relative_intensity": 19, "raman_active": true, "kinetic_energy": "O 80%, P 17%", "motion": "stretches P–O"}, {"frequency_cm-1": 987, "symmetry": "A′ (⊥ b)", "relative_intensity": 61, "raman_active": true, "kinetic_energy": "O 82%, P 17%", "motion": "stretches P–O"}, {"frequency_cm-1": 998, "symmetry": "A′ (⊥ b)", "relative_intensity": 77, "raman_active": true, "kinetic_energy": "H 72%, P 20%", "motion": "bends HPO₃ groups"}, {"frequency_cm-1": 999, "symmetry": "A″ (∥ b)", "relative_intensity": 8, "raman_active": true, "kinetic_energy": "H 71%, P 17%", "motion": "bends HPO₃ groups"}, {"frequency_cm-1": 1019, "symmetry": "A′ (⊥ b)", "relative_intensity": 100, "raman_active": true, "kinetic_energy": "O 41%, H 39%, P 20%", "motion": "stretches P–O antisymmetrically"}, {"frequency_cm-1": 1030, "symmetry": "A″ (∥ b)", "relative_intensity": 5, "raman_active": true, "kinetic_energy": "H 56%, O 25%, P 19%", "motion": "bends HPO₃ groups"}, {"frequency_cm-1": 1031, "symmetry": "A″ (∥ b)", "relative_intensity": 20, "raman_active": true, "kinetic_energy": "H 42%, O 38%, P 20%"}, {"frequency_cm-1": 1031, "symmetry": "A′ (⊥ b)", "relative_intensity": 54, "raman_active": true, "kinetic_energy": "H 49%, O 25%, P 25%"}, {"frequency_cm-1": 1079, "symmetry": "A′ (⊥ b)", "relative_intensity": 45, "raman_active": true, "kinetic_energy": "O 56%, P 23%, H 21%", "motion": "stretches P–O antisymmetrically"}, {"frequency_cm-1": 1087, "symmetry": "A″ (∥ b)", "relative_intensity": 62, "raman_active": true, "kinetic_energy": "O 60%, P 28%", "motion": "stretches P–O antisymmetrically"}, {"frequency_cm-1": 2447, "symmetry": "A″ (∥ b)", "relative_intensity": 11, "raman_active": true, "kinetic_energy": "H 97%", "motion": "stretches P–H"}, {"frequency_cm-1": 2451, "symmetry": "A′ (⊥ b)", "relative_intensity": 16, "raman_active": true, "kinetic_energy": "H 97%", "motion": "stretches P–H"}]}, "structure": {"cell": {"a": 7.053, "b": 12.112, "c": 4.649, "beta": 122.48}, "sites": [["Sn", "4a", 0, 0.1333, 0], ["H", "4a", 0.055, 0.44, 0.5662], ["P", "4a", 0.3983, 0.1381, 0.8413], ["O", "4a", 0.0363, 0.2803, 0.2772], ["O", "4a", 0.2231, 0.0745, 0.5239], ["O", "4a", 0.2953, 0.1937, 0.0248]], "relaxed_in": "r²SCAN+rVV10", "starting_structure": "a measured one from the Crystallography Open Database"}, "ground_state": {"method": "r²SCAN+rVV10", "program": "dft", "energy_above_hull_meV_per_atom": 6, "magnetic_order": "none"}, "notes_on_the_results": {"notes": ["The Born charges, as means over directions and each element's atoms, are 2.98 for Sn, −0.33 for H, 3.38 for P and −2.01 for O. A line's dipole needn't follow from the mean Born charges, since their principal values run from 2.07 to 4.33 for P and from −3.60 to −0.78 for O."]}, "run_times": {"this_property": ["r²SCAN+rVV10 finite-difference Γ-point phonons with their ground state (12 atoms, 60 k-points): 42 s on 16 vCPUs (AMD EPYC).", "r²SCAN DFPT permittivity and Born charges with their ground state (12 atoms, 60 k-points, further k-points of its own for the field's response): 12 s on 16 vCPUs (AMD EPYC).", "Together these used 14 vCPU-minutes."]}}